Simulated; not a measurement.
{"formula": "C3H3F3LiNO3S", "space_group": "P2_1/c", "property": "effective masses", "method": {"name": "r²SCAN+rVV10 without spin–orbit coupling or phonons, as the bare bands' conductivity masses, averaged over each edge's carriers at 300 K", "program": "The DFT code and BoltzTraP2 26.3.1"}, "notes": ["A carrier's mass is the harmonic mean over directions.", "The distance to the next band is the least at one k-point, among the states within 0.1 eV of the edge.", "A density-of-states mass gives the effective density of states at 300 K, and can lie under the conductivity mass where a band isn't parabolic.", "Values are capped at 50 mₑ. A heavier mass is only rough, and the interpolation's noise can make it far too light.", "Coordinates of k are in the reciprocal axes of the conventional cell.", "The remaining notes are on the crystal's structure and ground state.", "The gap in r²SCAN+rVV10 is typically 20 to 30% too narrow, by our tests."], "caution": "Some of these results are doubtful; see the notes after them.", "structure": {"cell": {"a": 5.37, "b": 14.238, "c": 9.164, "beta": 89.57}, "sites": [["Li", "4e", 0.2113, 0.0609, 0.1725], ["C", "4e", 0.2186, 0.7429, 0.5506], ["C", "4e", 0.258, 0.0769, 0.5105], ["C", "4e", 0.2649, 0.1075, 0.66], ["O", "4e", 0.1143, 0.6094, 0.363], ["O", "4e", 0.2592, 0.5658, 0.6059], ["O", "4e", 0.4518, 0.1357, 0.0707], ["N", "4e", 0.2514, 0.0546, 0.3898], ["H", "4e", 0.0957, 0.0854, 0.7169], ["H", "4e", 0.2774, 0.1841, 0.6628], ["H", "4e", 0.4273, 0.078, 0.7141], ["S", "4e", 0.2923, 0.6254, 0.4784], ["F", "4e", -0.0103, 0.7435, 0.6082], ["F", "4e", 0.2295, 0.6927, 0.9444], ["F", "4e", 0.3822, 0.7342, 0.1529]], "relaxed_in": "r²SCAN+rVV10", "starting_structure": "a measured one from the Crystallography Open Database"}, "values": {"electron_mass_mₑ": 11, "electron_masses_by_direction_mₑ": {"at 7° from [10−1]": 7.3, "along b": 14, "at 23° from a": 15}, "electron_density_of_states_mass_mₑ": 10, "effective_density_of_conduction_states_at_300_K_per_cm3": 8e+20, "conduction_bottom_at": "zone-boundary point k = (0.5, 0, 0)", "distance_to_the_next_conduction_band_eV": 0.0, "hole_mass_mₑ": 35, "hole_masses_by_direction_mₑ": {"at 4° from a": 14, "at 4° from the normal to the ab plane": "over 50", "along b": "over 50"}, "hole_density_of_states_mass_mₑ": 16, "effective_density_of_valence_states_at_300_K_per_cm3": 1.6e+21, "valence_top_at": "zone-boundary point k = (0, 0, 0.5)", "distance_to_the_next_valence_band_eV": 0.0}, "ground_state": {"method": "r²SCAN+rVV10", "program": "dft", "energy_above_hull_meV_per_atom": 292, "magnetic_order": "none"}, "notes_on_the_results": {"notes": ["Holes, whose edge lies at the zone-boundary point k = (0, 0, 0.5): 13.6 mₑ at 4° from a, 87 at 4° from the normal to the ab plane and 990 along b, with a harmonic mean of 34.8. Their density-of-states mass, with all bands and valleys, is 16.0 mₑ. Two bands meet at the edge, to within 5 meV.", "The remaining notes are on the crystal's structure and ground state.", "Its volume ends 8% smaller than in the measured structure from which it began. The calculation leaves out thermal and zero-point expansion."], "on_the_method": {"known_error": "We have no test on bands as narrow as its electrons' and holes', whose masses depend strongly on the functional, and whose real carriers often hop as small polarons."}}, "run_times": {"this_property": ["r²SCAN+rVV10 single point with band energies, 6 runs (60 atoms, 16 k-points): from 11 s (bands at 1 k-point) to 2.0 min (bands at 320 k-points) on 16 vCPUs, summing to 5.6 min.", "BoltzTraP2, band interpolation and Boltzmann transport (60 atoms, 13 bands, 225 irreducible k-points): 5 s on 4 vCPUs (AMD EPYC).", "Together these used 90 vCPU-minutes."]}}